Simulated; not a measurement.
{"formula": "Pd2SnSe3", "space_group": "P-3m1", "property": "relaxed structure and formation energy", "method": {"name": "r²SCAN", "program": "dft", "known_error": "On compounds other than oxides and halides in our tests, it missed measured formation enthalpies by 0.06 eV per atom and volumes by 1.6% on average. Its competing phases and elements may have used any of our builds. Put on one zero, their energies agreed within 0.13 meV per atom in nine of ten, but about one magnetic run in fifty ended in another state."}, "notes": ["A learned potential took the relaxation's first steps, and DFT finished it. No distortion of lower symmetry was looked for, except any that an order of spins or orbitals brings, so the crystal may be unstable against one.", "The values with spin–orbit coupling rest on a further run, with no atom moved. All the others leave it out.", "The hull is built from a list of measured and predicted phases of these elements, in the same method. Most of those were relaxed by a learned potential and then loosely by DFT, which in a few left the potential's cell as it was.", "In our tests the cohesive energies of 22 transition metals missed by 0.4 eV per atom on average, and a compound carries its elements' errors in proportion.", "The states at the Fermi level are averaged over about 0.1 eV.", "A label such as Pd1 counts that element's sites, in the structure's order.", "The formation energy is relative to fcc Pd (ferromagnetic in r²SCAN, unlike the real metal; the moments lower that metal by about 10 meV per Pd atom), grey Sn and trigonal Se.", "Our list of phases has no other structure of this formula, so none was compared.", "This is the lowest state found from six collinear starts."], "values": {"formation_energy_eV_per_atom": -0.379, "energy_above_hull_meV_per_atom": 52, "cohesive_energy_eV_per_atom": 3.55, "band_gap_eV": 0.0, "states_at_fermi_level_per_eV_per_atom": 0.74, "unenhanced_sommerfeld_coefficient_mJ_per_K2_per_mol_of_atoms": 1.74, "density_g_per_cm3": 7.41, "volume_Å3_per_atom": 21.24, "magnetic_order": "none", "formation_energy_with_spin_orbit_eV_per_atom": -0.375, "band_gap_with_spin_orbit_eV": 0.0, "states_at_fermi_level_with_spin_orbit_per_eV_per_atom": 0.73, "dimensions_of_bonding": 3, "is_polar": false, "nearest_neighbours_Å": {"Pd–Se": 2.5, "Pd–Sn": 2.85}, "neighbours": {"Pd1": "6 Se at 2.62 Å [PdSe₆ octahedron, angles 82 to 98°]", "Pd2": "4 Se at 2.50 Å and 2 Sn at 2.85 Å", "Sn": "3 Pd at 2.85 Å and 3 Se at 2.90 Å", "Se": "3 Pd (2 at 2.50 and 1 at 2.62 Å) and 1 Sn at 2.90 Å"}, "shortest_distances_of_other_pairs_Å": {"Pd–Pd": 3.79}, "lowest_mixture_of_other_formulas": [{"formula": "PdSe", "space_group": "P4_2/m", "share_of_atoms": 0.5, "formation_energy_eV_per_atom": -0.389, "structure_is_from": "the Materials Project"}, {"formula": "SnSe2", "space_group": "P-3m1", "share_of_atoms": 0.25, "formation_energy_eV_per_atom": -0.426, "structure_is_from": "the Materials Project"}, {"formula": "PdSnSe", "space_group": "Pca2_1", "share_of_atoms": 0.25, "formation_energy_eV_per_atom": -0.521, "structure_is_from": "our own calculations"}], "energy_above_that_mixture_meV_per_atom": 52}, "structure": {"cell": {"a": 7.586, "c": 5.114}, "sites": [["Pd", "1a", 0, 0, 0], ["Pd", "3e", 0.5, 0, 0], ["Sn", "2d", "1/3", "2/3", 0.3579], ["Se", "6i", 0.1737, 0.8263, 0.7492]], "relaxed_in": "r²SCAN", "before_relaxation": {"source": "a calculated one from the Alexandria database", "space_group": "P-3m1", "cell": {"a": 7.64, "c": 5.149}, "sites": [["Pd", "1a", 0, 0, 0], ["Pd", "3e", 0.5, 0, 0], ["Sn", "2d", "1/3", "2/3", 0.3525], ["Se", "6i", 0.173, 0.827, 0.7497]]}}, "notes_on_the_results": {"notes": ["Through its 6 Se, Pd1 shares edges with 6 Pd, and corners with 6 Sn. Through its 4 Se, Pd2 shares edges with 2 Pd and 2 Sn, and corners with 4 Pd (Pd–Se–Pd 99°). Through its 3 Se, Sn shares edges with 3 Pd, and corners with 3 Pd.", "The relaxed crystal is itself among the listed phases, one from Alexandria."]}, "run_times": {"relaxation_and_ground_state": ["The learned potential PET-MAD, first guess at the structure, which DFT may not use (12 atoms): 12 s on 4 vCPUs (AMD EPYC).", "r²SCAN single point, 10 runs: from 7 s (12 atoms, 180 k-points, light settings) to 49 s (24 atoms, 100 k-points, spin-polarised, light settings) on 4 vCPUs, summing to 3.8 min.", "r²SCAN single point, 3 runs (24 atoms, spin-polarised): from 38 s (90 k-points, light settings) to 3.2 min (240 k-points) on 16 vCPUs, summing to 4.6 min.", "r²SCAN single point (24 atoms, 240 k-points, spin-polarised): 7 s on one H100 GPU.", "r²SCAN relaxation (12 atoms, 180 k-points, 5 steps): 19 s on 16 vCPUs (Intel Xeon Platinum 8259CL).", "r²SCAN single point with band energies (12 atoms, 243 k-points, bands at 132 k-points): 44 s on 4 vCPUs (Intel Xeon 6975P-C).", "r²SCAN single point with density of states (12 atoms, 72 k-points, 576-point k-mesh for the density of states): 48 s on 4 vCPUs (Intel Xeon Platinum 8175M).", "r²SCAN+SOC single point with density of states (12 atoms, 72 k-points, 576-point k-mesh for the density of states): 87 s on 4 vCPUs (Intel Xeon Platinum 8488C).", "Together these used 1.8 vCPU-hours and 7 s of an H100."]}}